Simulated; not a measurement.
{"material": "amorphous SiO₂/largely crystalline HfO₂ with an oxide layer of 75% P and 25% Pa", "family": "dipole layers between amorphous silica and largely crystalline hafnia", "design": {"dopant": "P", "codopant": "Pa", "share": 25}, "added_cations_1e14_per_cm2": {"P": 5.44, "Pa": 1.81}, "method": "Learned potentials made this structure. NEP89 quenched the two films, and PET-MAD relaxed them, and then, with every mass set to 25 u, melted the middle of the stack at 5000 K, held it at 3200 K for 4.5 ps, cooled it to 1400 K in 9 ps and then to 100 K, and relaxed it. r²SCAN at 500 eV (PAW, Γ point, dipole correction) then relaxed it for up to 12 steps, towards 0.12 eV/Å. Atoms tagged 0 stayed where the potentials put them, and those tagged 2 moved as one body. The undoped stacks' and crystalline oxides' values were calculated beforehand in the DFT code, with the same PAW files. A threshold shift is the vacuum step of a blank, which is the same stack with a layer of HfO₂, less this stack's. In trials with P alone, no chain of bonds joined the silica to the hafnia in 3 of 16 cells. The shift of such a cell is that of two separate faces with the oxide between them, and not of a bonded gate stack.", "check_against_measurements": "This method missed its check: for six elements, differences between mean shifts were 0.32 V off, where 0.25 was allowed and predicting no change gives 0.44. That supports a large change's direction, and not its size. The other quantities are unchecked. No measured shift was compared for P. No measured shift was compared for Pa.", "limits": "There is no silicon channel, gate metal or fixed charge, and the layer was put at the interface by hand. The potentials have no explicit long-range electrostatics. PET-MAD's energies favour large dipoles more than r²SCAN's do, so it probably exaggerates differences between layers. The slab's free faces can set its gap. The melt's height is fixed by an assumed volume for each oxide, which the added thickness mostly repeats.", "note": "This is one small glass. Its step scatters from glass to glass by 0.6 to 1.2 V, depending on the layer, so only the mean of many is a prediction. A state's shares are as the DFT code divides it among the atoms, and another division would give other shares.", "zero_of_the_shifts": "The blank only adds HfO₂ to HfO₂, which should shift nothing, yet its vacuum step lies 0.26 ± 0.05 V from that of the stack with no layer, for an unknown cause. So the zero of these shifts is unsure by about that much, and those from the blank were mostly more negative than the measured ones.", "threshold_shift_of_all_cells_V": {"mean": -0.594, "standard_error": 0.094, "cells": 126, "mean_from_the_stack_with_no_layer": -0.326}, "r2SCAN": {"vacuum_step_hafnia_less_silica_eV": -0.448, "slab_gap_eV": 2.614, "highest_filled_state_shares": {"Si": 0.0, "O": 0.95, "Hf": 0.05, "P": 0.0, "Pa": 0.0}, "lowest_empty_state_shares": {"Si": 0.0, "O": 0.09, "Hf": 0.0, "P": 0.0, "Pa": 0.9}, "threshold_shift_V": -0.957, "largest_force_left_eV_per_angstrom": 0.474, "dopants": {"P": {"effective_coordination_number": 3.92, "oxygen_bond_angstrom": 1.536, "share_of_its_oxygens_on_Si": 0.13, "share_of_its_oxygens_on_Hf": 0.65}, "Pa": {"effective_coordination_number": 4.81, "oxygen_bond_angstrom": 2.166, "share_of_its_oxygens_on_Si": 0.08, "share_of_its_oxygens_on_Hf": 0.58}}, "Si_O_Si_bridges": 46, "oxygens_on_one_Si": 4, "O_O_bonds": 0}, "structure_from_the_learned_potentials": {"cell_angstrom": [10.5, 10.5, 30.0], "elements": "Si O Si O O Si Si O Si O O O O Si O Si O O O O Si O Si O O Si Si Si O O O O Si O O Si O O O Si O O O Si O Si O O O O O O O Si Si O O O O O O O Si Si Si O Si O O Si O O O Hf O O O Hf Hf O Hf O O O O O O O O O O Hf O O O Hf O O O Hf O O O O O Hf O O O Hf O Hf O Hf Hf O Hf O O O O O Hf Hf O Hf Hf O O O Hf O Hf Hf O O Hf O O O Hf O Hf Hf O O P O O O P Pa O P O O O O P O O O O P O O O P O O O Pa", "tags": "0000110001101111111110100001111010101101010011010100110011100000000011001221112122121221222111111121221122212212212212111222111122122112212221111111111111111111111111111111", "positions_angstrom": [[4.75, 7.036, 8.524], [2.42, 5.132, 5.778], [0.911, 1.338, 6.043], [9.968, 1.146, 5.274], [8.235, 0.141, 11.765], [7.412, 5.726, 9.206], [4.015, 5.354, 6.156], [6.361, 6.863, 8.734], [9.177, 10.267, 5.707], [10.373, 8.235, 9.833], [5.535, 0.791, 11.711], [8.077, 5.046, 7.877], [2.898, 4.726, 12.523], [4.132, 0.85, 10.876], [6.591, 4.6, 10.035], [0.424, 8.325, 11.38], [3.202, 4.455, 9.988], [10.187, 7.167, 12.189], [4.485, 1.038, 9.304], [2.25, 8.74, 9.066], [1.726, 4.649, 9.323], [4.184, 5.686, 7.765], [3.069, 8.501, 10.441], [8.884, 2.545, 7.989], [4.571, 6.675, 5.368], [6.017, 2.934, 6.131], [1.333, 4.062, 6.372], [7.038, 1.033, 11.172], [1.991, 7.904, 11.491], [7.051, 2.581, 19.464], [3.505, 9.897, 11.092], [9.097, 10.41, 7.347], [0.073, 3.553, 11.939], [2.568, 8.235, 5.387], [1.277, 7.242, 16.883], [8.727, 3.839, 7.016], [0.194, 9.848, 11.883], [7.055, 0.892, 9.559], [7.56, 3.459, 5.926], [8.948, 6.19, 11.886], [10.188, 4.301, 6.378], [7.474, 2.557, 11.41], [1.618, 2.688, 5.537], [0.97, 7.788, 8.74], [1.288, 6.19, 9.012], [9.762, 0.56, 11.351], [4.386, 8.223, 7.464], [10.148, 2.006, 11.941], [6.209, 0.022, 7.383], [9.86, 0.712, 9.753], [0.701, 8.116, 7.205], [10.209, 9.089, 5.187], [0.79, 3.951, 10.503], [3.472, 3.675, 11.36], [6.171, 10.5, 5.753], [0.667, 1.459, 7.643], [6.929, 4.539, 12.867], [3.109, 2.07, 11.311], [4.214, 7.432, 10.012], [5.818, 1.536, 5.292], [7.659, 10.104, 5.177], [1.819, 3.884, 7.893], [4.148, 8.184, 5.841], [5.887, 1.155, 8.492], [1.2, 8.951, 5.901], [4.926, 4.071, 5.738], [9.696, 1.158, 8.233], [5.078, 9.391, 5.252], [9.418, 4.661, 12.135], [6.588, 3.871, 11.456], [1.77, 10.483, 5.913], [5.759, 2.565, 7.702], [4.181, 4.278, 20.986], [4.283, 2.51, 24.399], [0.283, 9.514, 22.81], [4.18, 0.96, 20.808], [2.278, 9.445, 16.56], [0.404, 9.574, 20.61], [6.949, 7.76, 23.296], [3.357, 3.173, 14.305], [4.286, 6.008, 24.398], [3.14, 0.76, 24.82], [8.983, 9.207, 20.255], [5.582, 7.758, 24.768], [8.177, 4.271, 17.602], [0.285, 6.012, 22.81], [5.533, 9.512, 22.812], [5.098, 9.496, 18.818], [0.33, 4.26, 24.765], [8.059, 2.51, 23.007], [8.061, 6.01, 23.005], [5.796, 6.483, 17.106], [6.538, 7.921, 20.987], [2.042, 5.233, 14.956], [6.474, 6.046, 19.054], [5.345, 2.559, 20.642], [1.541, 0.651, 21.236], [2.659, 3.567, 17.148], [8.389, 4.26, 24.818], [0.399, 5.826, 20.541], [5.53, 2.511, 22.812], [3.141, 7.761, 24.82], [9.714, 3.94, 20.31], [1.104, 7.71, 21.096], [0.28, 2.509, 22.808], [9.535, 2.509, 24.395], [3.139, 4.261, 24.823], [7.759, 9.882, 18.105], [5.581, 4.259, 24.768], [9.537, 9.509, 24.398], [6.743, 0.578, 21.036], [9.534, 6.009, 24.395], [0.333, 0.761, 24.767], [7.937, 4.495, 19.614], [1.698, 4.26, 23.294], [2.811, 9.511, 23.008], [4.225, 9.841, 17.106], [5.533, 6.01, 22.811], [0.912, 9.124, 18.63], [6.184, 2.168, 14.292], [1.537, 4.299, 21.264], [8.391, 0.762, 24.823], [4.285, 9.51, 24.397], [6.948, 0.76, 23.297], [6.72, 4.351, 21.204], [8.107, 0.839, 19.452], [7.774, 7.897, 19.392], [9.052, 1.908, 17.853], [2.808, 2.511, 23.01], [2.812, 6.009, 23.008], [5.022, 9.721, 20.787], [5.581, 0.762, 24.77], [1.698, 0.759, 23.293], [2.425, 5.571, 17.258], [7.04, 5.902, 15.239], [8.06, 9.51, 23.014], [1.7, 7.76, 23.294], [1.358, 5.527, 18.87], [8.391, 7.757, 24.822], [0.332, 7.761, 24.766], [6.947, 4.26, 23.294], [9.814, 1.06, 20.327], [8.25, 9.185, 16.31], [0.7, 2.498, 20.681], [7.848, 0.442, 15.289], [3.894, 7.967, 20.892], [6.621, 1.327, 15.487], [6.954, 2.398, 16.597], [9.006, 6.387, 19.855], [1.923, 2.385, 19.146], [3.096, 2.498, 18.16], [5.417, 4.33, 14.326], [9.235, 3.135, 15.588], [6.872, 6.985, 14.111], [5.488, 0.434, 15.972], [4.008, 6.214, 18.298], [5.463, 6.71, 13.61], [4.752, 5.005, 16.093], [8.531, 2.955, 16.859], [7.616, 7.534, 17.329], [8.437, 6.302, 10.34], [7.881, 6.807, 12.935], [4.403, 2.937, 18.829], [1.066, 8.726, 17.145], [5.022, 3.584, 11.772], [10.236, 9.114, 16.416], [7.251, 8.338, 14.695], [2.274, 4.181, 13.914], [3.321, 1.15, 17.509], [4.918, 8.065, 16.466], [0.968, 3.568, 13.333], [4.678, 6.138, 20.61]]}, "structure_after_r2SCAN": {"cell_angstrom": [10.5, 10.5, 30.0], "elements": "Si O Si O O Si Si O Si O O O O Si O Si O O O O Si O Si O O Si Si Si O O O O Si O O Si O O O Si O O O Si O Si O O O O O O O Si Si O O O O O O O Si Si Si O Si O O Si O O O Hf O O O Hf Hf O Hf O O O O O O O O O O Hf O O O Hf O O O Hf O O O O O Hf O O O Hf O Hf O Hf Hf O Hf O O O O O Hf Hf O Hf Hf O O O Hf O Hf Hf O O Hf O O O Hf O Hf Hf O O P O O O P Pa O P O O O O P O O O O P O O O P O O O Pa", "tags": "0000110001101111111110100001111010101101010011010100110011100000000011001221112122121221222111111121221122212212212212111222111122122112212221111111111111111111111111111111", "positions_angstrom": [[4.75, 7.036, 8.524], [2.42, 5.132, 5.778], [0.911, 1.338, 6.043], [9.968, 1.146, 5.274], [8.237, 0.164, 11.77], [7.409, 5.727, 9.203], [4.015, 5.354, 6.156], [6.361, 6.863, 8.734], [9.177, 10.267, 5.707], [10.372, 8.246, 9.827], [5.532, 0.746, 11.674], [8.077, 5.046, 7.877], [2.78, 4.787, 12.454], [4.12, 0.856, 10.867], [6.574, 4.602, 10.012], [0.406, 8.36, 11.381], [3.201, 4.455, 9.979], [10.116, 7.256, 12.21], [4.481, 1.036, 9.293], [2.247, 8.742, 9.06], [1.726, 4.651, 9.323], [4.184, 5.686, 7.765], [3.054, 8.506, 10.443], [8.884, 2.545, 7.989], [4.571, 6.675, 5.368], [6.017, 2.934, 6.131], [1.333, 4.062, 6.372], [7.028, 1.024, 11.154], [1.965, 7.908, 11.482], [6.584, 2.646, 19.537], [3.464, 9.915, 11.08], [9.097, 10.41, 7.347], [0.069, 3.592, 11.938], [2.568, 8.235, 5.387], [0.746, 7.168, 16.816], [8.727, 3.839, 7.016], [0.211, 9.894, 11.867], [7.064, 0.876, 9.542], [7.56, 3.459, 5.926], [8.906, 6.243, 11.9], [10.188, 4.301, 6.378], [7.42, 2.56, 11.366], [1.618, 2.688, 5.537], [0.97, 7.788, 8.74], [1.287, 6.19, 9.001], [9.76, 0.597, 11.352], [4.386, 8.223, 7.464], [10.108, 2.052, 11.938], [6.209, 0.022, 7.383], [9.857, 0.732, 9.754], [0.701, 8.116, 7.205], [10.209, 9.089, 5.187], [0.77, 3.953, 10.484], [3.461, 3.715, 11.38], [6.171, 10.5, 5.753], [0.667, 1.459, 7.643], [7.004, 4.537, 12.832], [3.14, 2.1, 11.317], [4.204, 7.442, 10.007], [5.818, 1.536, 5.292], [7.659, 10.104, 5.177], [1.819, 3.884, 7.893], [4.148, 8.184, 5.841], [5.887, 1.155, 8.492], [1.2, 8.951, 5.901], [4.926, 4.071, 5.738], [9.696, 1.158, 8.233], [5.078, 9.391, 5.252], [9.453, 4.735, 12.151], [6.565, 3.893, 11.44], [1.77, 10.483, 5.913], [5.759, 2.565, 7.702], [3.684, 4.32, 20.911], [3.76, 2.576, 24.373], [-0.241, 9.58, 22.784], [3.666, 0.987, 20.838], [1.828, 9.336, 16.624], [-0.107, 9.621, 20.583], [6.426, 7.826, 23.27], [3.363, 3.304, 14.248], [3.762, 6.075, 24.372], [2.616, 0.827, 24.795], [8.465, 9.307, 20.327], [5.059, 7.825, 24.742], [7.082, 4.351, 17.588], [-0.238, 6.078, 22.784], [5.01, 9.579, 22.786], [4.646, 9.622, 18.777], [-0.193, 4.326, 24.739], [7.536, 2.576, 22.981], [7.538, 6.077, 22.979], [5.487, 6.425, 17.086], [6.034, 7.991, 20.974], [1.919, 5.306, 14.908], [6.023, 6.186, 19.095], [4.818, 2.578, 20.632], [0.99, 0.713, 21.204], [2.259, 3.576, 17.09], [7.866, 4.327, 24.792], [-0.065, 5.89, 20.507], [5.007, 2.578, 22.786], [2.618, 7.827, 24.794], [9.232, 4.0, 20.21], [0.603, 7.776, 21.08], [-0.244, 2.575, 22.782], [9.011, 2.575, 24.369], [2.615, 4.327, 24.797], [7.335, 9.898, 18.09], [5.057, 4.325, 24.742], [9.014, 9.576, 24.373], [6.243, 0.618, 20.999], [9.011, 6.075, 24.37], [-0.19, 0.828, 24.741], [7.426, 4.572, 19.632], [1.175, 4.327, 23.268], [2.288, 9.577, 22.982], [3.756, 9.774, 17.052], [5.01, 6.076, 22.785], [0.328, 9.012, 18.602], [5.791, 2.007, 14.134], [1.023, 4.345, 21.234], [7.868, 0.828, 24.797], [3.762, 9.577, 24.371], [6.425, 0.827, 23.271], [6.209, 4.483, 21.174], [7.591, 0.888, 19.418], [7.321, 7.977, 19.4], [8.288, 2.118, 17.624], [2.285, 2.577, 22.984], [2.289, 6.076, 22.982], [4.513, 9.747, 20.761], [5.058, 0.828, 24.744], [1.174, 0.826, 23.267], [2.019, 5.576, 17.24], [6.918, 6.041, 15.193], [7.537, 9.577, 22.988], [1.176, 7.826, 23.268], [0.971, 5.591, 18.873], [7.868, 7.824, 24.796], [-0.191, 7.828, 24.74], [6.424, 4.326, 23.268], [9.382, 1.143, 20.028], [7.827, 9.159, 16.292], [0.224, 2.554, 20.614], [7.292, 0.442, 15.428], [3.396, 7.998, 20.812], [5.975, 1.184, 15.389], [5.979, 2.244, 16.611], [8.548, 6.454, 19.826], [1.473, 2.41, 19.083], [2.654, 2.476, 18.099], [5.589, 4.26, 14.362], [7.727, 3.445, 15.395], [6.7, 7.035, 14.012], [4.822, 0.243, 15.645], [3.636, 6.154, 18.193], [5.356, 6.614, 13.464], [4.669, 4.925, 15.982], [7.417, 3.047, 16.819], [7.272, 7.535, 17.336], [8.426, 6.31, 10.337], [7.799, 6.883, 12.904], [3.96, 2.876, 18.788], [0.563, 8.645, 17.126], [5.004, 3.686, 11.811], [9.807, 9.124, 16.33], [6.939, 8.435, 14.558], [2.25, 4.261, 13.883], [2.865, 1.132, 17.434], [4.613, 8.039, 16.483], [0.953, 3.564, 13.339], [4.256, 6.179, 20.589]]}, "run_times": ["melt and quench of 2 cells with the learned potential PET-MAD, 64 runs (172 atoms): 2,131 to 17,304 s each on 4 vCPUs (AMD EPYC, Intel Xeon).", "r²SCAN relaxation, 128 runs (172 atoms): 285 to 2,963 s each on 16 vCPUs (AMD EPYC, Intel Xeon).", "HSE06 single point, 4 runs (172 atoms): 396 to 627 s each on 16 vCPUs (AMD EPYC)."]}